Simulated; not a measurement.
{"formula": "Mg2Ge", "space_group": "Fm-3m", "property": "sound speeds, the Debye temperature, and rough estimates of the thermal conductivity", "method": {"name": "Christoffel's equation for sound, starting from the crystal as relaxed in r²SCAN", "program": "dft", "run_in": "r²SCAN", "by_quantity": ["Debye temperature, longitudinal speed of sound, transverse speed of sound: r²SCAN, from the elastic constants"], "in_general": "The elastic constants, from strained cells in the ground state's own method, give the speeds and the Debye temperature. Cahill's model gives the conductivity of a glass, and Slack's formula a rough one for the crystal, with no scattering calculated and the anharmonicity guessed from Poisson's ratio. In our test on 51 measured crystals, with r²SCAN's elastic constants, Slack's was typically off by a factor of 2.6, either way. The ground state's own program gives the stresses. Our own scripts fit the elastic constants to them, and apply the published formulas."}, "values": {"longitudinal_sound_speed_of_a_polycrystal_in_km/s": 6.25, "shear_sound_speed_of_a_polycrystal_in_km/s": 3.99, "Debye_mean_of_the_sound_speeds_in_km/s": 4.38, "highest_sound_speed_in_any_direction_in_km/s": 6.31, "lowest_sound_speed_in_any_direction_in_km/s": 3.94, "acoustic_impedance_of_a_polycrystal_in_MRayl": 19.5, "Debye_temperature_from_the_elastic_constants_in_K": 469, "least_lattice_thermal_conductivity_at_300_K_by_Cahill's_model_in_W/(m_K)": 0.9, "lattice_thermal_conductivity_at_300_K_by_Slack's_formula_in_W/(m_K)": 48.4}, "structure": {"cell": {"a": 6.367}, "sites": [["Mg", "8c", 0.25, 0.25, 0.25], ["Ge", "4a", 0, 0, 0]], "relaxed_in": "r²SCAN", "starting_structure": "a measured one from the Crystallography Open Database"}, "notes_on_the_results": {"notes": ["Sound, from the elastic constants by the DFT code's r²SCAN: in a polycrystal 6.25 km/s lengthwise and 3.99 in shear, from a bulk modulus of 55.8 GPa, a shear modulus of 49.6 GPa and a density of 3.12 g/cm³. Its acoustic impedance is 19.5 MRayl.", "The three waves' speeds in km/s are 6.31, 3.94 and 3.94 along a. Over all directions they range from 3.94 to 6.31.", "Debye temperature: 469 K, from a mean speed of 4.38 km/s, which is over the single crystal's directions and weights the slowest waves most.", "Cahill's model gives 0.90 W/(m K) at 300 K for the conductivity that its lattice would have as a glass, which is roughly the least that it could have.", "Slack's formula gives 48 W/(m K) at 300 K, for 3 atoms in the primitive cell and a Grüneisen parameter of 1.13, which is only guessed from Poisson's ratio, 0.16. No scattering of phonons was calculated."]}, "run_times": {"this_calculation": ["r²SCAN relaxation in a fixed cell for the elastic constants, 2 runs (3 atoms, 16×16×16 k-mesh, 3 steps): 21 to 27 s each on 16 vCPUs (Intel Xeon)."]}}